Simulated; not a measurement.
{"formula": "TaPt2Zn", "space_group": "P4/mmm", "property": "orbital make-up of the electronic states", "method": {"name": "r²SCAN, with Löwdin's projections of the states", "program": "our DFT code", "known_error": "In our tests on 61 crystals, our DFT code and VASP agreed within 0.05 eV on a centre and 1 point on a share nine times in ten, but another choice of orbitals often changes a share by 10 to 60% of itself, and typically moves a centre by 0.1 eV, or by 0.3 for an early metal's d and 0.7 for a metal's p."}, "notes": ["Our DFT code projects the states on free atoms' orbitals, made orthogonal by Löwdin's method, and our own script averages over energy, so counts and shares are approximate.", "A shell's centre is the mean energy of the middle 80% of its filled states, over all its element's atoms, and its marks are the means around their 10% and 90% points. Its count includes its share of the bonds, so a formally empty shell has one too.", "In our tests against measurement (in arXiv:1505.05245 and arXiv:2007.11150), r²SCAN put the d states of Zn and Cd 1.6 to 3.2 eV too high.", "Energies are from the Fermi level, and states are counted down to −12 eV, or −17 for Ta 5d and Zn 3d. A shell may have gaps between its marks, so its centre is a mean and needn't be a level. Weight in a distant band can pull a mark far out, and the centre too.", "Densities of states are of both spins, and are converged to about 5%, except beside narrow peaks and in dips. Those at the Fermi level are averaged over about 0.1 eV, so beside a steep edge they take in its tail.", "The rest of the states lies in shells that aren't named, such as most elements' outer s, or in no orbital, as between the atoms. Most metals' empty p shells aren't projected on, so their neighbours' counts and shares take in part of that weight.", "These states are calculated without spin–orbit coupling, which would split Pt 5d and Ta 5d."], "values": {"filled_shells": {"Ta 5d": {"electrons_per_atom": 4.0, "centre_eV": -3.05, "lower_mark_eV": -6.1, "upper_mark_eV": -0.6}, "Pt 5d": {"electrons_per_atom": 9.0, "centre_eV": -4.19, "lower_mark_eV": -6.4, "upper_mark_eV": -2.2}, "Zn 3d": {"electrons_per_atom": 10.0, "centre_eV": -7.73, "lower_mark_eV": -8.2, "upper_mark_eV": -6.5}}, "states_at_the_fermi_level_per_eV_per_atom": 0.32, "mean_states_per_eV_per_atom_in_ranges_from_the_fermi_level": {"−1.5 to 0 eV": 0.47, "−0.3 to 0 eV": 0.32, "0 to 0.3 eV": 0.4, "0 to 1.5 eV": 0.51}, "shares_at_the_fermi_level_percent": {"Ta 5d": 51, "Pt 5d": 31, "the rest": 17}, "states_at_the_fermi_level_per_eV_per_atom_of_its_element": {"Ta 5d": 0.66, "Pt 5d": 0.2, "Zn 3d": 0.006}}, "structure": {"cell": {"a": 2.84, "c": 7.516}, "sites": [["Ta", "1a", 0, 0, 0], ["Pt", "2h", 0.5, 0.5, 0.261], ["Zn", "1b", 0, 0, 0.5]], "relaxed_in": "r²SCAN", "starting_structure": "a calculated one from the Alexandria database"}, "ground_state": {"method": "r²SCAN", "program": "our DFT code", "energy_above_hull_meV_per_atom": 0, "magnetic_order": "none"}, "notes_on_the_results": {"notes": ["Within 1.5 eV of the Fermi level the density of states, per eV and atom and averaged over about 0.1 eV, is highest (0.67) at +1.00 eV. Within 1.5 eV of the Fermi level it is lowest (0.31) at −0.10 eV."]}, "run_times": {"this_property": ["Our DFT code, r²SCAN single point with density of states (4 atoms, 720 k-points, 4,761-point k-mesh for the density of states): 19 s on 4 vCPUs (AMD EPYC)."]}}